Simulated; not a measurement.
{"formula": "AgAlGe2O6", "space_group": "C2/c", "property": "dielectric response", "method": {"name": "r²SCAN perturbation theory, at 0 K", "program": "dft", "known_error": "In our tests against measurements, in r²SCAN, electronic permittivities under 5, in transition metals' compounds, were typically 10% off (4 crystals), and static ones under 20 were 4% off (85, mostly measured at room temperature)."}, "notes": ["The indices and the reflectance, at normal incidence, hold well below the gap and above the vibrations, and the polarisability is by Clausius and Mossotti's relation. A single permittivity is a mean over directions, and the single index and the reflectance follow from the mean electronic permittivity. The principal indices are listed lowest first, and the birefringence is their spread.", "Tensors have x along a and y in the plane of a and b, and a Born tensor is that of the atom at its site's listed position, with a row for each direction of the field. An element's sites are numbered in the structure's order.", "The listed frequencies are harmonic, at Γ and transverse, with each degenerate set given once. Stability away from Γ wasn't calculated.", "The remaining notes are on the crystal's structure and ground state.", "r²SCAN puts Cu's and Ag's filled d levels too high, so such a compound's gap is typically 0.8 to 1.5 eV too narrow, and can close."], "values": {"static_permittivity": 7.5, "electronic_permittivity": 3.09, "ionic_permittivity": 4.41, "refractive_index": 1.76, "principal_refractive_indices": [1.732, 1.759, 1.784], "birefringence": 0.052, "reflectance_below_the_gap": 0.076, "electronic_polarisability_Å3_per_formula_unit": 13.5, "static_permittivity_tensor": [[8.77, 0, 0.56], [0, 7.55, 0], [0.56, 0, 6.19]], "electronic_permittivity_tensor": [[3.0, 0, 0.01], [0, 3.1, 0], [0.01, 0, 3.18]], "born_charges_e": [{"site": "Ag", "mean": 1.26, "tensor": [[0.98, 0, 0.09], [0, 1.42, 0], [0.1, 0, 1.39]]}, {"site": "Al", "mean": 2.84, "tensor": [[2.63, 0, 0.11], [0, 2.96, 0], [-0.01, 0, 2.94]]}, {"site": "Ge", "mean": 3.44, "tensor": [[3.48, 0.31, 0.07], [-0.13, 3.22, 0.43], [0.11, -0.12, 3.61]]}, {"site": "O1", "mean": -1.83, "tensor": [[-1.46, -0.6, -0.36], [-0.47, -2.18, -0.76], [-0.26, -0.56, -1.86]]}, {"site": "O2", "mean": -1.86, "tensor": [[-2.33, 0.34, -0.23], [0.4, -1.61, -0.06], [-0.29, 0.02, -1.64]]}, {"site": "O3", "mean": -1.8, "tensor": [[-1.5, 0.33, 0.42], [0.28, -1.63, -0.7], [0.4, -0.81, -2.27]]}], "infrared_active_frequencies_cm-1": [54, 72, 110, 150, 179, 202, 215, 229, 231, 261, 263, 268, 317, 361, 373, 433, 436, 491, 517, 519, 580, 824, 836, 844, 928, 976, 990], "permittivity_that_each_adds": [0.73, 0.57, 0.16, 0.01, 0.01, 0.04, 0.0, 0.05, 0.27, 0.49, 0.21, 0.19, 0.23, 0.21, 0.04, 0.21, 0.03, 0.1, 0.12, 0.01, 0.07, 0.18, 0.15, 0.19, 0.01, 0.05, 0.06], "other_optical_frequencies_cm-1": [38, 62, 65, 89, 91, 97, 124, 182, 196, 199, 206, 216, 268, 283, 294, 311, 338, 414, 426, 470, 496, 519, 577, 587, 813, 829, 860, 901, 969, 985], "highest_polar_longitudinal_frequency_cm-1": 1035}, "structure": {"cell": {"a": 9.997, "b": 10.932, "c": 5.432, "beta": 112.04}, "sites": [["Ag", "4e", 0, 0.0978, 0.25], ["Al", "4e", 0, 0.7855, 0.25], ["Ge", "8f", 0.1907, 0.417, 0.1875], ["O", "8f", 0.0928, 0.2894, 0.045], ["O", "8f", 0.1233, 0.1125, 0.6932], ["O", "8f", 0.1537, 0.4577, 0.4688]], "relaxed_in": "r²SCAN", "starting_structure": "a calculated one from the Alexandria database"}, "ground_state": {"method": "r²SCAN", "program": "dft", "energy_above_hull_meV_per_atom": 75, "magnetic_order": "none"}, "notes_on_the_results": {"notes": ["Of the 4.41 that the ions add to the mean permittivity, 0.73 comes from the vibration at 54 cm⁻¹ (kinetic energy 71% Ag, 14% Ge and 12% O), 0.57 from that at 72 cm⁻¹ (70% Ag, 18% Ge and 10% O) and 0.49 from that at 261 cm⁻¹ (74% O and 20% Ge). The polar vibrations' mean frequency, weighted by what each adds and taken over inverse squares, is 104 cm⁻¹.", "The lowest optical vibration's kinetic energy is 87% Ag and 10% O, and the highest one's 82% O and 14% Al.", "The structure's symmetry forbids piezoelectricity."]}, "run_times": {"this_property": ["r²SCAN DFPT Γ-point phonons, permittivity and Born charges with their ground state (20 atoms, 60 k-points, further k-points of its own for the field's response): 91 s on 16 vCPUs (AMD EPYC)."]}}